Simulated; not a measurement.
{"formula": "Mn2TaSe4", "space_group": "P-1", "property": "electric field gradients and quadrupole couplings", "method": {"name": "r²SCAN", "program": "dft", "known_error": "In our tests on 74 crystals, none a known magnet or with a U, 83 quadrupole couplings lay typically 10% from the measured ones, but small ones can be far off, and in four salts with nearly degenerate d orbitals Fe's Mössbauer splittings were mostly 1.6 to 3 times too large."}, "notes": ["The gradients are for atoms at rest. Vzz is the tensor's principal value of largest size. A coupling is the size of eQVzz/h, for the isotope's tabulated quadrupole moment Q (Stone, IAEA, INDC(NDS)-0833, 2021). A site's number counts its element's sites in the structure's order.", "Spin–orbit coupling is left out, which can move the gradients at and beside Ta. In our tests it moved some heavy elements' by next to nothing, and Bi's in Bi₂Se₃ by over half.", "The gradients are those of the magnetic state, whose order, uneven filling of the orbitals or slight distortion can give a site a gradient or an asymmetry that the structure's symmetry forbids. Where it makes a site's atoms differ, the largest is given. An NQR line leaves out the hyperfine field of that order, which would split it.", "The remaining notes are on the crystal's structure and ground state.", "r²SCAN can give a metal moments that are too large, or that the real one lacks, and can choose the wrong order."], "caution": "Some of these results are doubtful; see the notes after them.", "structure": {"cell": {"a": 6.622, "b": 7.098, "c": 7.425, "alpha": 74.53, "beta": 89.86, "gamma": 62.93}, "sites": [["Mn", "2i", 0.2025, 0.0224, 0.1373], ["Mn", "2i", 0.2128, 0.0433, 0.6084], ["Ta", "2i", 0.4956, 0.5018, 0.2115], ["Se", "2i", 0.0598, 0.7292, 0.1865], ["Se", "2i", 0.0723, 0.7275, 0.6933], ["Se", "2i", 0.4656, 0.2241, 0.0709], ["Se", "2i", 0.4681, 0.2565, 0.5601]], "relaxed_in": "r²SCAN", "starting_structure": "a calculated one from the Alexandria database"}, "values": {"sites": {"Mn1": {"Vzz_1e21_V_per_m2": -1.53, "asymmetry": 0.62, "Vzz_axis": "at 56° to its shortest bond (to Se)", "isotope": "55Mn", "quadrupole_coupling_size_MHz": 12.2, "highest_NQR_line_MHz": 3.45}, "Mn2": {"Vzz_1e21_V_per_m2": 0.72, "asymmetry": 0.74, "Vzz_axis": "at 59° to its shortest bond (to Se)", "isotope": "55Mn", "quadrupole_coupling_size_MHz": 5.72, "highest_NQR_line_MHz": 1.58}, "Ta": {"Vzz_1e21_V_per_m2": 7.23, "asymmetry": 0.13, "isotope": "181Ta", "quadrupole_coupling_size_MHz": 554, "highest_NQR_line_MHz": 118}, "Se1": {"Vzz_1e21_V_per_m2": -5.65, "asymmetry": 0.2}, "Se2": {"Vzz_1e21_V_per_m2": -6.13, "asymmetry": 0.31}, "Se3": {"Vzz_1e21_V_per_m2": -3.33, "asymmetry": 0.92}, "Se4": {"Vzz_1e21_V_per_m2": 6.51, "asymmetry": 0.88}}}, "ground_state": {"method": "r²SCAN", "program": "dft", "energy_above_hull_meV_per_atom": 110, "magnetic_order": "ferrimagnetic"}, "notes_on_the_results": {"notes": ["By Löwdin's projections, Mn1's d orbitals hold 5.40 electrons, and dxy + dx²−y² − (dxz + dyz)/2 − dz² is −0.02, with z along the axis of Vzz; Mn2's d orbitals hold 5.38 electrons, and dxy + dx²−y² − (dxz + dyz)/2 − dz² is +0.01, with z along the axis of Vzz. These counts move charge from anions to cations, so they compare only between sites with like neighbours, and to about 0.03 electron. A positive imbalance makes Vzz more positive, but uneven p orbitals, which aren't counted, often outweigh it.", "At Ta, Se1, Se2, Se3 and Se4, a coarser mesh of k-points may change the gradient by up to a quarter, or by 0.04 × 10²¹ V/m² where it is small.", "Where the asymmetry is near 1, Vzz's sign and axis say little.", "The remaining notes are on the crystal's structure and ground state.", "The crystal's relaxation began in space group C2/m with 7 atoms in the primitive cell, and didn't keep that symmetry.", "Against the structure on which the magnetic orders were first compared, the lowest one's relaxation strains the crystal by up to 1.8% and shifts atoms by up to 0.28 Å.", "The ground state's bands, in r²SCAN, touch or overlap only slightly, and that functional can close a real gap."]}, "run_times": {"this_property": ["r²SCAN single point with electric field gradients, 2 runs (14 atoms, spin-polarised): 3.1 min (720 k-points) and 3.6 min (336 k-points) on 16 vCPUs.", "r²SCAN single point (14 atoms, 336 k-points, spin-polarised): 4.1 min on 16 vCPUs (Intel Xeon).", "Together these used 2.9 vCPU-hours."]}}